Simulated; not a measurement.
{"formula": "CrRu", "space_group": "Cmmm", "property": "Mössbauer parameters", "of": {"nucleus": "99Ru"}, "method": {"name": "r²SCAN", "program": "dft", "known_error": "In our tests its isomer shifts missed 11 measured ones by 0.06 mm/s on average, of a range of 1.9."}, "notes": ["The parameters are for atoms at rest. Velocities are for the γ ray of 89.4 keV. The coupling is eQVzz, for the excited level's tabulated quadrupole moment Q of +231 mb (Stone, IAEA, INDC(NDS)-0833, 2021).", "The hyperfine field rests on the calculated magnetic order, leaves out its orbital and dipolar parts, which can be as large, and isn't given as a value. In our tests on two oxides, with parallel spins, it was 0.9 and 2.9 times the measured one.", "The isomer shift is against Ru metal, from the density at the nucleus by a straight line that is fitted to the measured shifts of 11 sites. Four of those are complex ions, which we calculated in salts of our own choice. We haven't compared this nucleus's calculated couplings with measured ones.", "The gradients are those of the magnetic state, whose order, uneven filling of the orbitals or slight distortion can give a site a gradient or an asymmetry that the structure's symmetry forbids.", "A range runs over a site's atoms, which the magnetic state makes differ.", "The remaining notes are on the crystal's structure and ground state.", "r²SCAN puts the magnetic metals Cr, Fe and Co too low in energy beside many of their compounds, so one that has been made can seem unstable, most of all where that element is among its competing phases.", "r²SCAN can give a metal moments that are too large, or that the real one lacks, and can choose the wrong order."], "caution": "The crystal's structure or ground state is in some doubt; see the notes after the results.", "structure": {"cell": {"a": 5.843, "b": 6.358, "c": 2.799}, "sites": [["Cr", "4g", 0.2073, 0, 0], ["Ru", "4j", 0, 0.2859, 0.5]], "relaxed_in": "r²SCAN", "starting_structure": "a calculated one from the Alexandria database"}, "values": {"sites": {"Ru": {"isomer_shift_mm_per_s": 0.06, "quadrupole_coupling_mm_per_s": {"from": 0.11, "to": 0.17}, "Vzz_1e21_V_per_m2": {"from": 1.46, "to": 2.15}, "asymmetry": {"from": 0.1, "to": 0.23}, "Vzz_axis": "along a", "contact_hyperfine_field_T": null}}}, "ground_state": {"method": "r²SCAN", "program": "dft", "energy_above_hull_meV_per_atom": 136, "magnetic_order": "antiferromagnetic"}, "notes_on_the_results": {"notes": ["At Ru the calculation gives a contact hyperfine field of zero.", "By Löwdin's projections, Ru's d orbitals hold 7.31 electrons, and dxy + dx²−y² − (dxz + dyz)/2 − dz² is +0.01, with z along the axis of Vzz. These counts move charge from anions to cations, so they compare only between sites with like neighbours, and to about 0.03 electron. A positive imbalance makes Vzz more positive, but uneven p orbitals, which aren't counted, often outweigh it.", "The remaining notes are on the crystal's structure and ground state.", "In its magnetic order, a distortion shifts atoms by up to 0.01 Å, which is averaged out in the structure that is given."]}, "run_times": {"this_property": ["r²SCAN single point with electric field gradients, 2 runs (16 atoms, spin-polarised): 54 s (432 k-points) and 1.7 min (972 k-points) on 16 vCPUs (AMD EPYC).", "r²SCAN single point (16 atoms, 1,152 k-points, spin-polarised): 2.4 min on 16 vCPUs (AMD EPYC).", "Together these used 80 vCPU-minutes."]}}